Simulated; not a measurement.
{"series": "Ions by the loss of H from MH2(OEt), in the gas", "what_changes": "the central atom, M", "about": "These values are gathered from the members' own records, and the series may have further members that aren't given here. A pair of members is compared in the methods that have both. The methods disagree on it if two put it in opposite orders, each by more than any stated margin, and it's otherwise too close to tell if one is within that margin. Signs are counted likewise. A percentage is null where the mean size is within the margin. Agreement between methods doesn't show that they're right.", "quantities": [{"quantity": "the threshold at 0 K of dissociative attachment, with the electron on what is lost, in eV", "methods_and_checks": ["A threshold is the least energy that an electron has to bring for the parts at rest, with no barrier or resonance calculated, and a negative one means that the step gives out energy. Single points in PySCF, in a triple-zeta basis with diffuse functions (quadruple zeta for CCSD(T)), on ωB97X-D3(BJ) structures, with a shared spin–orbit shift and, unless the value is vertical, zero-point energy. A member may never have been made. Each ion has the lowest form that any start reached. Other isomers weren't searched for, and may lie lower. Thresholds of attachment aren't checked against measurements."], "members": [{"member": "e⁻ + BH2(OEt) → BH(OEt) + H⁻", "ωB97M-V": 3.71, "PBE0-D3(BJ)": 3.66, "r²SCAN-D4": 3.53, "B2GP-PLYP-D3(BJ)": 3.85, "CCSD(T)": 3.71}, {"member": "e⁻ + AlH2(OEt) → AlH(OEt) + H⁻", "ωB97M-V": 2.89, "PBE0-D3(BJ)": 2.79, "r²SCAN-D4": 2.72, "B2GP-PLYP-D3(BJ)": 3.0, "CCSD(T)": 2.88}, {"member": "e⁻ + GaH2(OEt) → GaH(OEt) + H⁻", "ωB97M-V": 2.6, "PBE0-D3(BJ)": 2.63, "r²SCAN-D4": 2.56, "B2GP-PLYP-D3(BJ)": 2.79, "CCSD(T)": 2.69}, {"member": "e⁻ + InH2(OEt) → InH(OEt) + H⁻", "ωB97M-V": 2.22, "PBE0-D3(BJ)": 2.22, "r²SCAN-D4": 2.12, "B2GP-PLYP-D3(BJ)": 2.34, "CCSD(T)": 2.24}, {"member": "e⁻ + SiH2(OEt) → SiH(OEt) + H⁻", "ωB97M-V": 1.41, "PBE0-D3(BJ)": 1.8, "r²SCAN-D4": 1.87, "B2GP-PLYP-D3(BJ)": 1.8, "CCSD(T)": 1.56}, {"member": "e⁻ + PH2(OEt) → PH(OEt) + H⁻", "ωB97M-V": 2.55, "PBE0-D3(BJ)": 2.58, "r²SCAN-D4": 2.48, "B2GP-PLYP-D3(BJ)": 2.7, "CCSD(T)": 2.59}, {"member": "e⁻ + AsH2(OEt) → AsH(OEt) + H⁻", "ωB97M-V": 2.19, "PBE0-D3(BJ)": 2.29, "r²SCAN-D4": 2.21, "B2GP-PLYP-D3(BJ)": 2.39, "CCSD(T)": 2.27}, {"member": "e⁻ + SbH2(OEt) → SbH(OEt) + H⁻", "ωB97M-V": 1.97, "PBE0-D3(BJ)": 2.07, "r²SCAN-D4": 1.99, "B2GP-PLYP-D3(BJ)": 2.16, "CCSD(T)": 2.04}], "agreement": {"margin": 0.05, "all methods": {"on_each_member's_sign": {"agree": 8, "disagree": 0}, "on_each_pair's_order": {"agree": 26, "disagree": 0, "too_close_to_tell": 2}}, "PBE0-D3(BJ) against ωB97M-V": {"on_each_member's_sign": {"agree": 8, "disagree": 0}, "on_each_pair's_order": {"agree": 26, "disagree": 0, "too_close_to_tell": 2}, "mean_difference": 0.0625, "mean_absolute_difference_as_percent_of_the_mean_size": 4.1, "mean_absolute_difference_in_changes_between_members_as_percent_of_their_mean_size": 20.1}, "r²SCAN-D4 against ωB97M-V": {"on_each_member's_sign": {"agree": 8, "disagree": 0}, "on_each_pair's_order": {"agree": 26, "disagree": 0, "too_close_to_tell": 2}, "mean_difference": -0.0075, "mean_absolute_difference_as_percent_of_the_mean_size": 5.4, "mean_absolute_difference_in_changes_between_members_as_percent_of_their_mean_size": 26.1}, "B2GP-PLYP-D3(BJ) against ωB97M-V": {"on_each_member's_sign": {"agree": 8, "disagree": 0}, "on_each_pair's_order": {"agree": 26, "disagree": 0, "too_close_to_tell": 2}, "mean_difference": 0.186, "mean_absolute_difference_as_percent_of_the_mean_size": 7.6, "mean_absolute_difference_in_changes_between_members_as_percent_of_their_mean_size": 11.5}, "CCSD(T) against ωB97M-V": {"on_each_member's_sign": {"agree": 8, "disagree": 0}, "on_each_pair's_order": {"agree": 26, "disagree": 0, "too_close_to_tell": 2}, "mean_difference": 0.055, "mean_absolute_difference_as_percent_of_the_mean_size": 2.4, "mean_absolute_difference_in_changes_between_members_as_percent_of_their_mean_size": 8.0}}}, {"quantity": "the threshold at 0 K of dissociative ionisation, in eV", "methods_and_checks": ["A threshold is the least energy that an electron has to bring for the parts at rest, with no barrier or resonance calculated, and a negative one means that the step gives out energy. Single points in PySCF, in a triple-zeta basis with diffuse functions (quadruple zeta for CCSD(T)), on ωB97X-D3(BJ) structures, with a shared spin–orbit shift and, unless the value is vertical, zero-point energy. A member may never have been made. Each ion has the lowest form that any start reached. Other isomers weren't searched for, and may lie lower. The check that follows covers only the members that are marked as within it. On 16 measured thresholds of dissociative ionisation (of halomethanes, three hydrides and three carbonyls), ωB97M-V is off by a mean of 0.25 eV (2.1%), which passes the limit of 3% that was set beforehand, as do its trends."], "members": [{"member": "e⁻ + BH2(OEt) → BH(OEt)⁺ + H + 2 e⁻", "ωB97M-V": 10.49, "PBE0-D3(BJ)": 10.53, "r²SCAN-D4": 10.55, "B2GP-PLYP-D3(BJ)": 10.44, "CCSD(T)": 10.58}, {"member": "e⁻ + AlH2(OEt) → AlH(OEt)⁺ + H + 2 e⁻", "ωB97M-V": 10.27, "PBE0-D3(BJ)": 10.23, "r²SCAN-D4": 10.31, "B2GP-PLYP-D3(BJ)": 10.2, "CCSD(T)": 10.32}, {"member": "e⁻ + GaH2(OEt) → GaH(OEt)⁺ + H + 2 e⁻", "ωB97M-V": 10.24, "PBE0-D3(BJ)": 10.14, "r²SCAN-D4": 10.24, "B2GP-PLYP-D3(BJ)": 10.16, "CCSD(T)": 10.31}, {"member": "e⁻ + InH2(OEt) → InH(OEt)⁺ + H + 2 e⁻", "ωB97M-V": 9.75, "PBE0-D3(BJ)": 9.6, "r²SCAN-D4": 9.66, "B2GP-PLYP-D3(BJ)": 9.61, "CCSD(T)": 9.75}, {"member": "e⁻ + SiH2(OEt) → SiH(OEt)⁺ + H + 2 e⁻", "ωB97M-V": 10.48, "PBE0-D3(BJ)": 10.54, "r²SCAN-D4": 10.57, "B2GP-PLYP-D3(BJ)": 10.47, "CCSD(T)": 10.63}, {"member": "e⁻ + PH2(OEt) → PH(OEt)⁺ + H + 2 e⁻", "ωB97M-V": 10.91, "PBE0-D3(BJ)": 10.97, "r²SCAN-D4": 10.99, "B2GP-PLYP-D3(BJ)": 10.88, "CCSD(T)": 10.98}, {"member": "e⁻ + AsH2(OEt) → AsH(OEt)⁺ + H + 2 e⁻", "ωB97M-V": 10.72, "PBE0-D3(BJ)": 10.71, "r²SCAN-D4": 10.74, "B2GP-PLYP-D3(BJ)": 10.62, "CCSD(T)": 10.75}, {"member": "e⁻ + SbH2(OEt) → SbH(OEt)⁺ + H + 2 e⁻", "ωB97M-V": 10.35, "PBE0-D3(BJ)": 10.29, "r²SCAN-D4": 10.32, "B2GP-PLYP-D3(BJ)": 10.18, "CCSD(T)": 10.3}], "agreement": {"margin": 0.05, "all methods": {"on_each_member's_sign": {"agree": 8, "disagree": 0}, "on_each_pair's_order": {"agree": 24, "disagree": 0, "too_close_to_tell": 4}}, "PBE0-D3(BJ) against ωB97M-V": {"on_each_member's_sign": {"agree": 8, "disagree": 0}, "on_each_pair's_order": {"agree": 26, "disagree": 0, "too_close_to_tell": 2}, "mean_difference": -0.025, "mean_absolute_difference_as_percent_of_the_mean_size": 0.6, "mean_absolute_difference_in_changes_between_members_as_percent_of_their_mean_size": 23.0}, "r²SCAN-D4 against ωB97M-V": {"on_each_member's_sign": {"agree": 8, "disagree": 0}, "on_each_pair's_order": {"agree": 25, "disagree": 0, "too_close_to_tell": 3}, "mean_difference": 0.0213, "mean_absolute_difference_as_percent_of_the_mean_size": 0.5, "mean_absolute_difference_in_changes_between_members_as_percent_of_their_mean_size": 17.8}, "B2GP-PLYP-D3(BJ) against ωB97M-V": {"on_each_member's_sign": {"agree": 8, "disagree": 0}, "on_each_pair's_order": {"agree": 24, "disagree": 0, "too_close_to_tell": 4}, "mean_difference": -0.0813, "mean_absolute_difference_as_percent_of_the_mean_size": 0.8, "mean_absolute_difference_in_changes_between_members_as_percent_of_their_mean_size": 16.2}, "CCSD(T) against ωB97M-V": {"on_each_member's_sign": {"agree": 8, "disagree": 0}, "on_each_pair's_order": {"agree": 24, "disagree": 0, "too_close_to_tell": 4}, "mean_difference": 0.0513, "mean_absolute_difference_as_percent_of_the_mean_size": 0.6, "mean_absolute_difference_in_changes_between_members_as_percent_of_their_mean_size": 17.6}}}, {"quantity": "the threshold at 0 K of dissociative attachment, with the electron on what remains, in eV", "methods_and_checks": ["A threshold is the least energy that an electron has to bring for the parts at rest, with no barrier or resonance calculated, and a negative one means that the step gives out energy. Single points in PySCF, in a triple-zeta basis with diffuse functions (quadruple zeta for CCSD(T)), on ωB97X-D3(BJ) structures, with a shared spin–orbit shift and, unless the value is vertical, zero-point energy. A member may never have been made. Each ion has the lowest form that any start reached. Other isomers weren't searched for, and may lie lower. Thresholds of attachment aren't checked against measurements."], "members": [{"member": "e⁻ + BH2(OEt) → BH(OEt)⁻ + H", "ωB97M-V": 4.31, "PBE0-D3(BJ)": 4.27, "r²SCAN-D4": 4.27, "B2GP-PLYP-D3(BJ)": 4.38, "CCSD(T)": 4.27}, {"member": "e⁻ + AlH2(OEt) → AlH(OEt)⁻ + H", "ωB97M-V": 2.42, "PBE0-D3(BJ)": 2.3, "r²SCAN-D4": 2.4, "B2GP-PLYP-D3(BJ)": 2.47, "CCSD(T)": 2.39}, {"member": "e⁻ + GaH2(OEt) → GaH(OEt)⁻ + H", "ωB97M-V": 1.78, "PBE0-D3(BJ)": 1.75, "r²SCAN-D4": 1.8, "B2GP-PLYP-D3(BJ)": 1.84, "CCSD(T)": 1.83}, {"member": "e⁻ + InH2(OEt) → InH(OEt)⁻ + H", "ωB97M-V": 1.11, "PBE0-D3(BJ)": 1.02, "r²SCAN-D4": 1.04, "B2GP-PLYP-D3(BJ)": 1.02, "CCSD(T)": 1.05}, {"member": "e⁻ + SiH2(OEt) → SiH(OEt)⁻ + H", "ωB97M-V": 1.91, "PBE0-D3(BJ)": 1.89, "r²SCAN-D4": 1.96, "B2GP-PLYP-D3(BJ)": 2.01, "CCSD(T)": 1.94}, {"member": "e⁻ + PH2(OEt) → PH(OEt)⁻ + H", "ωB97M-V": 2.48, "PBE0-D3(BJ)": 2.43, "r²SCAN-D4": 2.44, "B2GP-PLYP-D3(BJ)": 2.48, "CCSD(T)": 2.46}, {"member": "e⁻ + AsH2(OEt) → AsH(OEt)⁻ + H", "ωB97M-V": 1.92, "PBE0-D3(BJ)": 1.9, "r²SCAN-D4": 1.93, "B2GP-PLYP-D3(BJ)": 1.93, "CCSD(T)": 1.92}, {"member": "e⁻ + SbH2(OEt) → SbH(OEt)⁻ + H", "ωB97M-V": 1.48, "PBE0-D3(BJ)": 1.45, "r²SCAN-D4": 1.5, "B2GP-PLYP-D3(BJ)": 1.48, "CCSD(T)": 1.48}], "agreement": {"margin": 0.05, "all methods": {"on_each_member's_sign": {"agree": 8, "disagree": 0}, "on_each_pair's_order": {"agree": 26, "disagree": 0, "too_close_to_tell": 2}}, "PBE0-D3(BJ) against ωB97M-V": {"on_each_member's_sign": {"agree": 8, "disagree": 0}, "on_each_pair's_order": {"agree": 27, "disagree": 0, "too_close_to_tell": 1}, "mean_difference": -0.05, "mean_absolute_difference_as_percent_of_the_mean_size": 2.3, "mean_absolute_difference_in_changes_between_members_as_percent_of_their_mean_size": 3.8}, "r²SCAN-D4 against ωB97M-V": {"on_each_member's_sign": {"agree": 8, "disagree": 0}, "on_each_pair's_order": {"agree": 26, "disagree": 0, "too_close_to_tell": 2}, "mean_difference": -0.00875, "mean_absolute_difference_as_percent_of_the_mean_size": 1.6, "mean_absolute_difference_in_changes_between_members_as_percent_of_their_mean_size": 4.6}, "B2GP-PLYP-D3(BJ) against ωB97M-V": {"on_each_member's_sign": {"agree": 8, "disagree": 0}, "on_each_pair's_order": {"agree": 26, "disagree": 0, "too_close_to_tell": 2}, "mean_difference": 0.025, "mean_absolute_difference_as_percent_of_the_mean_size": 2.2, "mean_absolute_difference_in_changes_between_members_as_percent_of_their_mean_size": 6.5}, "CCSD(T) against ωB97M-V": {"on_each_member's_sign": {"agree": 8, "disagree": 0}, "on_each_pair's_order": {"agree": 27, "disagree": 0, "too_close_to_tell": 1}, "mean_difference": -0.00875, "mean_absolute_difference_as_percent_of_the_mean_size": 1.3, "mean_absolute_difference_in_changes_between_members_as_percent_of_their_mean_size": 4.2}}}]}